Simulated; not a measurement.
{"formula": "SrZrSi3O9", "space_group": "P-6c2", "property": "electric field gradients and quadrupole couplings", "method": {"name": "r²SCAN", "program": "dft", "known_error": "In our tests on 74 crystals, 83 quadrupole couplings of various elements lay typically 10% from the measured ones, and within 25% four times in five, though small ones can be far off."}, "notes": ["The gradients are for atoms at rest. Vzz is the tensor's principal value of largest size. A coupling is the size of eQVzz/h, for the isotope's tabulated quadrupole moment Q (Stone, IAEA, INDC(NDS)-0833, 2021). A site's number counts its element's sites in the structure's order.", "The remaining notes are on the crystal's structure and ground state.", "The gap in r²SCAN is typically 20 to 30% too narrow, by our tests."], "structure": {"cell": {"a": 6.632, "c": 10.071}, "sites": [["Sr", "2a", 0, 0, 0], ["Zr", "2c", "1/3", "2/3", 0], ["Si", "6k", 0.4323, 0.0531, 0.25], ["O", "6k", 0.4202, 0.2929, 0.25], ["O", "12l", 0.0866, 0.3917, 0.1162]], "relaxed_in": "r²SCAN", "starting_structure": "a guess, made by putting other elements into a known structure and scaling its cell"}, "values": {"sites": {"Sr": {"Vzz_1e21_V_per_m2": 6.68, "asymmetry": 0.0, "isotope": "87Sr", "quadrupole_coupling_size_MHz": 49.3, "highest_NQR_line_MHz": 8.21}, "Zr": {"Vzz_1e21_V_per_m2": 0.82, "asymmetry": 0.0, "isotope": "91Zr", "quadrupole_coupling_size_MHz": 3.49, "highest_NQR_line_MHz": 1.05}, "Si": {"Vzz_1e21_V_per_m2": 2.36, "asymmetry": 0.57}, "O1": {"Vzz_1e21_V_per_m2": 8.04, "asymmetry": 0.29, "Vzz_axis": "at right angles to c", "isotope": "17O", "quadrupole_coupling_size_MHz": 4.98, "highest_NQR_line_MHz": 1.47}, "O2": {"Vzz_1e21_V_per_m2": 4.68, "asymmetry": 0.5, "Vzz_axis": "towards a neighbouring Si", "isotope": "17O", "quadrupole_coupling_size_MHz": 2.89, "highest_NQR_line_MHz": 0.832}}}, "ground_state": {"method": "r²SCAN", "program": "dft", "energy_above_hull_meV_per_atom": 10, "magnetic_order": "none"}, "notes_on_the_results": {"notes": ["By Löwdin's projections, O1's p orbital along the axis of Vzz holds 1.59 electrons, and the two across it 1.80 each on average; O2's p orbital along the axis of Vzz holds 1.63 electrons, and the two across it 1.75 each on average. These counts move charge from anions to cations, so they compare only between sites with like neighbours, and to about 0.03 electron. In our tests such counts followed large changes of a gradient, but not always those of about 10%."]}, "run_times": {"this_property": ["r²SCAN single point with electric field gradients (28 atoms, 144 k-points): 26 s on 4 vCPUs (AMD EPYC).", "r²SCAN single point (28 atoms, 144 k-points): 37 s on 4 vCPUs (AMD EPYC).", "Together these used 4.2 vCPU-minutes."]}}